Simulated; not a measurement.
{"formula": "Mg4Ir7P6", "space_group": "Im-3m", "property": "plasma frequency and Fermi velocity", "method": {"name": "r²SCAN", "program": "The DFT code and BoltzTraP2 26.3.1", "known_error": "In our tests on 28 metals, its plasma frequencies missed the measured ones by 13% in the median and were mostly too high, most of all in the magnets Fe and FeSn, at 1.7 and 2.6 times the measured."}, "notes": ["BoltzTraP2 interpolated the bands from 104 irreducible k-points. The sums over the Fermi surface are at 300 K, without spin–orbit coupling. The plasma frequency is Drude's, unscreened. All electrons are taken to have one mean free path λ, which isn't calculated. Correlations that make electrons heavier are left out."], "values": {"plasma_frequency_eV": 2.64, "rms_fermi_velocity_1e5_m_per_s": 3.98, "resistivity_times_mean_free_path_1e-16_ohm_m2": 30.8}, "structure": {"cell": {"a": 7.884}, "sites": [["Mg", "8c", 0.25, 0.25, 0.25], ["Ir", "2a", 0, 0, 0], ["Ir", "12d", 0.25, 0, 0.5], ["P", "12e", 0.3197, 0, 0]], "relaxed_in": "r²SCAN", "starting_structure": "a calculated one from the Open Quantum Materials Database"}, "ground_state": {"method": "r²SCAN", "program": "dft", "energy_above_hull_meV_per_atom": 0, "magnetic_order": "none"}, "notes_on_the_results": {"notes": ["On their own k-mesh, these sums have 0.24 states per eV and atom at the Fermi level."]}, "run_times": {"this_property": ["r²SCAN single point with band energies (17 atoms, 6×6×6 k-mesh, bands at 20 k-points): 16 s on 4 vCPUs (AMD EPYC).", "r²SCAN single point with band energies, 4 runs (17 atoms, 6×6×6 k-mesh): from 9 s (bands at 47 k-points) to 32 s (bands at 320 k-points) on 16 vCPUs (AMD EPYC), summing to 79 s.", "BoltzTraP2, band interpolation and Boltzmann transport, 3 runs (17 atoms, 6 bands): from 3 s (20 irreducible k-points) to 4 s (104 irreducible k-points) on 4 vCPUs (AMD EPYC), summing to 11 s.", "Together these used 23 vCPU-minutes."]}}